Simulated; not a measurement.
{"series": "exchange with a surface group, as a guest atom changes (reaction: SiH₄(g) + H* → SiH₃* + H₂(g); crystal: Si; face: (001)-2×1; cover of the other sites: H; at a surface Si atom)", "what_changes": "a guest atom", "about": "These values are gathered from the members' own records, and the series may have further members that aren't given here. A pair of members is compared in the methods that have both. The methods disagree on it if two put it in opposite orders, each by more than any stated margin, and it's otherwise too close to tell if one is within that margin. Signs are counted likewise. A percentage is null where the mean size is within the margin. Agreement between methods doesn't show that they're right.", "quantities": [{"quantity": "the barrier from the lowest earlier minimum on the surface to the saddle, in eV", "methods_and_checks": [{"for": ["none", "with one C atom just under the site", "with one Ge atom just under the site"], "about": "Plane-wave PAW DFT on slabs in the DFT code, with no zero-point terms. A learned potential proposed the structures, r²SCAN+rVV10 converged them, and any other method is a single point on those. This sort of step hasn't been checked against measurements. Where 17 of our saddles' energies from the gas were set against experiments, mostly for small molecules on silicon and metals, r²SCAN+rVV10 was off by 0.38 eV on average (70% of their mean size), and too low in 16. On the same structures the error was 0.30 eV (55%) in rev-vdW-DF2, 0.28 eV (51%) in RPBE. RPBE has no dispersion term, so can put a state that dispersion binds, as it does a large adsorbed molecule, far too high. The methods' agreement is therefore also counted without it. A value “on a cluster” is a hybrid's on the slab, corrected to the named method on a cluster that is cut from it, and so isn't independent of that hybrid's."}, {"for": ["with one P atom just under the site"], "about": "Plane-wave PAW DFT on slabs in the DFT code, with no zero-point terms. A learned potential proposed the structures, r²SCAN+rVV10 converged them, and any other method is a single point on those. This sort of step hasn't been checked against measurements. Where 17 of our saddles' energies from the gas were set against experiments, mostly for small molecules on silicon and metals, r²SCAN+rVV10 was off by 0.38 eV on average (70% of their mean size), and too low in 16. On the same structures the error was 0.30 eV (55%) in rev-vdW-DF2, 0.28 eV (51%) in RPBE. RPBE has no dispersion term, so can put a state that dispersion binds, as it does a large adsorbed molecule, far too high. The methods' agreement is therefore also counted without it."}], "members": [{"member": "none", "r²SCAN+rVV10": 2.4, "CCSD(T) on a cluster": 2.63, "HSE06-D3(BJ)": 2.47, "rev-vdW-DF2": 2.29, "RPBE": 2.2, "ωB97M-V": 2.57}, {"member": "with one C atom just under the site", "r²SCAN+rVV10": 2.36, "CCSD(T) on a cluster": 2.59, "HSE06-D3(BJ)": 2.4, "rev-vdW-DF2": 2.26, "RPBE": 2.25, "ωB97M-V": 2.52}, {"member": "with one Ge atom just under the site", "note": "Its own record lists a doubt.", "r²SCAN+rVV10": 2.39, "CCSD(T) on a cluster": 2.63, "HSE06-D3(BJ)": 2.46, "rev-vdW-DF2": 2.29, "RPBE": 2.2, "ωB97M-V": 2.57}, {"member": "with one P atom just under the site", "note": "The program warned of one of its states in HSE06-D3(BJ).", "r²SCAN+rVV10": 2.42, "HSE06-D3(BJ)": 2.5, "rev-vdW-DF2": 2.31, "RPBE": 2.18}], "agreement": {"margin": 0.03, "all methods but CCSD(T) on a cluster and RPBE": {"on_each_member's_sign": {"agree": 4, "disagree": 0}, "on_each_pair's_order": {"agree": 1, "disagree": 0, "too_close_to_tell": 5}}, "all methods": {"on_each_member's_sign": {"agree": 4, "disagree": 0}, "on_each_pair's_order": {"agree": 0, "disagree": 3, "too_close_to_tell": 3}}, "HSE06-D3(BJ) against r²SCAN+rVV10": {"on_each_member's_sign": {"agree": 4, "disagree": 0}, "on_each_pair's_order": {"agree": 2, "disagree": 0, "too_close_to_tell": 4}, "mean_difference": 0.065, "mean_absolute_difference_as_percent_of_the_mean_size": 2.7, "mean_absolute_difference_in_changes_between_members_as_percent_of_their_mean_size": 63.2}, "rev-vdW-DF2 against r²SCAN+rVV10": {"on_each_member's_sign": {"agree": 4, "disagree": 0}, "on_each_pair's_order": {"agree": 1, "disagree": 0, "too_close_to_tell": 5}, "mean_difference": -0.105, "mean_absolute_difference_as_percent_of_the_mean_size": 4.4, "mean_absolute_difference_in_changes_between_members_as_percent_of_their_mean_size": 21.1}, "ωB97M-V against r²SCAN+rVV10": {"on_each_member's_sign": {"agree": 3, "disagree": 0}, "on_each_pair's_order": {"agree": 1, "disagree": 0, "too_close_to_tell": 2}, "mean_difference": 0.17, "mean_absolute_difference_as_percent_of_the_mean_size": 7.1, "mean_absolute_difference_in_changes_between_members_as_percent_of_their_mean_size": null}, "RPBE against r²SCAN+rVV10": {"on_each_member's_sign": {"agree": 4, "disagree": 0}, "on_each_pair's_order": {"agree": 0, "disagree": 2, "too_close_to_tell": 4}, "mean_difference": -0.185, "mean_absolute_difference_as_percent_of_the_mean_size": 7.7, "mean_absolute_difference_in_changes_between_members_as_percent_of_their_mean_size": 210.5}, "CCSD(T) on a cluster against r²SCAN+rVV10": {"on_each_member's_sign": {"agree": 3, "disagree": 0}, "on_each_pair's_order": {"agree": 1, "disagree": 0, "too_close_to_tell": 2}, "mean_difference": 0.233, "mean_absolute_difference_as_percent_of_the_mean_size": 9.8, "mean_absolute_difference_in_changes_between_members_as_percent_of_their_mean_size": null}}}, {"quantity": "the largest rise on the whole way from the reactants to the products, any desorption included, in eV", "methods_and_checks": [{"for": ["none", "with one C atom just under the site", "with one Ge atom just under the site"], "about": "Plane-wave PAW DFT on slabs in the DFT code, with no zero-point terms. A learned potential proposed the structures, r²SCAN+rVV10 converged them, and any other method is a single point on those. This sort of step hasn't been checked against measurements. Where 17 of our saddles' energies from the gas were set against experiments, mostly for small molecules on silicon and metals, r²SCAN+rVV10 was off by 0.38 eV on average (70% of their mean size), and too low in 16. On the same structures the error was 0.30 eV (55%) in rev-vdW-DF2, 0.28 eV (51%) in RPBE. RPBE has no dispersion term, so can put a state that dispersion binds, as it does a large adsorbed molecule, far too high. The methods' agreement is therefore also counted without it. A value “on a cluster” is a hybrid's on the slab, corrected to the named method on a cluster that is cut from it, and so isn't independent of that hybrid's."}, {"for": ["with one P atom just under the site"], "about": "Plane-wave PAW DFT on slabs in the DFT code, with no zero-point terms. A learned potential proposed the structures, r²SCAN+rVV10 converged them, and any other method is a single point on those. This sort of step hasn't been checked against measurements. Where 17 of our saddles' energies from the gas were set against experiments, mostly for small molecules on silicon and metals, r²SCAN+rVV10 was off by 0.38 eV on average (70% of their mean size), and too low in 16. On the same structures the error was 0.30 eV (55%) in rev-vdW-DF2, 0.28 eV (51%) in RPBE. RPBE has no dispersion term, so can put a state that dispersion binds, as it does a large adsorbed molecule, far too high. The methods' agreement is therefore also counted without it."}], "members": [{"member": "none", "r²SCAN+rVV10": 2.4, "CCSD(T) on a cluster": 2.63, "HSE06-D3(BJ)": 2.47, "rev-vdW-DF2": 2.29, "RPBE": 2.38, "ωB97M-V": 2.57}, {"member": "with one C atom just under the site", "r²SCAN+rVV10": 2.36, "CCSD(T) on a cluster": 2.59, "HSE06-D3(BJ)": 2.4, "rev-vdW-DF2": 2.26, "RPBE": 2.43, "ωB97M-V": 2.52}, {"member": "with one Ge atom just under the site", "note": "Its own record lists a doubt.", "r²SCAN+rVV10": 2.39, "CCSD(T) on a cluster": 2.63, "HSE06-D3(BJ)": 2.46, "rev-vdW-DF2": 2.29, "RPBE": 2.38, "ωB97M-V": 2.57}, {"member": "with one P atom just under the site", "note": "The program warned of one of its states in HSE06-D3(BJ).", "r²SCAN+rVV10": 2.42, "HSE06-D3(BJ)": 2.5, "rev-vdW-DF2": 2.31, "RPBE": 2.35}], "agreement": {"margin": 0.03, "all methods but CCSD(T) on a cluster and RPBE": {"on_each_member's_sign": {"agree": 4, "disagree": 0}, "on_each_pair's_order": {"agree": 1, "disagree": 0, "too_close_to_tell": 5}}, "all methods": {"on_each_member's_sign": {"agree": 4, "disagree": 0}, "on_each_pair's_order": {"agree": 0, "disagree": 3, "too_close_to_tell": 3}}, "HSE06-D3(BJ) against r²SCAN+rVV10": {"on_each_member's_sign": {"agree": 4, "disagree": 0}, "on_each_pair's_order": {"agree": 2, "disagree": 0, "too_close_to_tell": 4}, "mean_difference": 0.065, "mean_absolute_difference_as_percent_of_the_mean_size": 2.7, "mean_absolute_difference_in_changes_between_members_as_percent_of_their_mean_size": 63.2}, "rev-vdW-DF2 against r²SCAN+rVV10": {"on_each_member's_sign": {"agree": 4, "disagree": 0}, "on_each_pair's_order": {"agree": 1, "disagree": 0, "too_close_to_tell": 5}, "mean_difference": -0.105, "mean_absolute_difference_as_percent_of_the_mean_size": 4.4, "mean_absolute_difference_in_changes_between_members_as_percent_of_their_mean_size": 21.1}, "ωB97M-V against r²SCAN+rVV10": {"on_each_member's_sign": {"agree": 3, "disagree": 0}, "on_each_pair's_order": {"agree": 1, "disagree": 0, "too_close_to_tell": 2}, "mean_difference": 0.17, "mean_absolute_difference_as_percent_of_the_mean_size": 7.1, "mean_absolute_difference_in_changes_between_members_as_percent_of_their_mean_size": null}, "RPBE against r²SCAN+rVV10": {"on_each_member's_sign": {"agree": 4, "disagree": 0}, "on_each_pair's_order": {"agree": 0, "disagree": 2, "too_close_to_tell": 4}, "mean_difference": -0.0075, "mean_absolute_difference_as_percent_of_the_mean_size": 1.8, "mean_absolute_difference_in_changes_between_members_as_percent_of_their_mean_size": 226.3}, "CCSD(T) on a cluster against r²SCAN+rVV10": {"on_each_member's_sign": {"agree": 3, "disagree": 0}, "on_each_pair's_order": {"agree": 1, "disagree": 0, "too_close_to_tell": 2}, "mean_difference": 0.233, "mean_absolute_difference_as_percent_of_the_mean_size": 9.8, "mean_absolute_difference_in_changes_between_members_as_percent_of_their_mean_size": null}}}, {"quantity": "the saddle's energy from the gas, in eV", "methods_and_checks": [{"for": ["none", "with one C atom just under the site", "with one Ge atom just under the site"], "about": "Plane-wave PAW DFT on slabs in the DFT code, with no zero-point terms. A learned potential proposed the structures, r²SCAN+rVV10 converged them, and any other method is a single point on those. This sort of step hasn't been checked against measurements. Where 17 of our saddles' energies from the gas were set against experiments, mostly for small molecules on silicon and metals, r²SCAN+rVV10 was off by 0.38 eV on average (70% of their mean size), and too low in 16. On the same structures the error was 0.30 eV (55%) in rev-vdW-DF2, 0.28 eV (51%) in RPBE. RPBE has no dispersion term, so can put a state that dispersion binds, as it does a large adsorbed molecule, far too high. The methods' agreement is therefore also counted without it. A value “on a cluster” is a hybrid's on the slab, corrected to the named method on a cluster that is cut from it, and so isn't independent of that hybrid's."}, {"for": ["with one P atom just under the site"], "about": "Plane-wave PAW DFT on slabs in the DFT code, with no zero-point terms. A learned potential proposed the structures, r²SCAN+rVV10 converged them, and any other method is a single point on those. This sort of step hasn't been checked against measurements. Where 17 of our saddles' energies from the gas were set against experiments, mostly for small molecules on silicon and metals, r²SCAN+rVV10 was off by 0.38 eV on average (70% of their mean size), and too low in 16. On the same structures the error was 0.30 eV (55%) in rev-vdW-DF2, 0.28 eV (51%) in RPBE. RPBE has no dispersion term, so can put a state that dispersion binds, as it does a large adsorbed molecule, far too high. The methods' agreement is therefore also counted without it."}], "members": [{"member": "none", "r²SCAN+rVV10": 2.21, "CCSD(T) on a cluster": 2.37, "HSE06-D3(BJ)": 2.17, "rev-vdW-DF2": 2.09, "RPBE": 2.38, "ωB97M-V": 2.31}, {"member": "with one C atom just under the site", "r²SCAN+rVV10": 2.16, "CCSD(T) on a cluster": 2.32, "HSE06-D3(BJ)": 2.09, "rev-vdW-DF2": 2.05, "RPBE": 2.43, "ωB97M-V": 2.24}, {"member": "with one Ge atom just under the site", "note": "Its own record lists a doubt.", "r²SCAN+rVV10": 2.2, "CCSD(T) on a cluster": 2.36, "HSE06-D3(BJ)": 2.16, "rev-vdW-DF2": 2.09, "RPBE": 2.38, "ωB97M-V": 2.3}, {"member": "with one P atom just under the site", "note": "The program warned of one of its states in HSE06-D3(BJ).", "r²SCAN+rVV10": 2.23, "HSE06-D3(BJ)": 2.2, "rev-vdW-DF2": 2.11, "RPBE": 2.35}], "agreement": {"margin": 0.03, "all methods but CCSD(T) on a cluster and RPBE": {"on_each_member's_sign": {"agree": 4, "disagree": 0}, "on_each_pair's_order": {"agree": 3, "disagree": 0, "too_close_to_tell": 3}}, "all methods": {"on_each_member's_sign": {"agree": 4, "disagree": 0}, "on_each_pair's_order": {"agree": 0, "disagree": 3, "too_close_to_tell": 3}}, "HSE06-D3(BJ) against r²SCAN+rVV10": {"on_each_member's_sign": {"agree": 4, "disagree": 0}, "on_each_pair's_order": {"agree": 3, "disagree": 0, "too_close_to_tell": 3}, "mean_difference": -0.045, "mean_absolute_difference_as_percent_of_the_mean_size": 2.0, "mean_absolute_difference_in_changes_between_members_as_percent_of_their_mean_size": 54.5}, "rev-vdW-DF2 against r²SCAN+rVV10": {"on_each_member's_sign": {"agree": 4, "disagree": 0}, "on_each_pair's_order": {"agree": 3, "disagree": 0, "too_close_to_tell": 3}, "mean_difference": -0.115, "mean_absolute_difference_as_percent_of_the_mean_size": 5.2, "mean_absolute_difference_in_changes_between_members_as_percent_of_their_mean_size": 18.2}, "ωB97M-V against r²SCAN+rVV10": {"on_each_member's_sign": {"agree": 3, "disagree": 0}, "on_each_pair's_order": {"agree": 2, "disagree": 0, "too_close_to_tell": 1}, "mean_difference": 0.0933, "mean_absolute_difference_as_percent_of_the_mean_size": 4.3, "mean_absolute_difference_in_changes_between_members_as_percent_of_their_mean_size": 40.0}, "RPBE against r²SCAN+rVV10": {"on_each_member's_sign": {"agree": 4, "disagree": 0}, "on_each_pair's_order": {"agree": 0, "disagree": 3, "too_close_to_tell": 3}, "mean_difference": 0.185, "mean_absolute_difference_as_percent_of_the_mean_size": 8.4, "mean_absolute_difference_in_changes_between_members_as_percent_of_their_mean_size": 209.1}, "CCSD(T) on a cluster against r²SCAN+rVV10": {"on_each_member's_sign": {"agree": 3, "disagree": 0}, "on_each_pair's_order": {"agree": 2, "disagree": 0, "too_close_to_tell": 1}, "mean_difference": 0.16, "mean_absolute_difference_as_percent_of_the_mean_size": 7.3, "mean_absolute_difference_in_changes_between_members_as_percent_of_their_mean_size": 0.0}}}, {"quantity": "the adsorption energy, in eV", "methods_and_checks": [{"for": ["none", "with one C atom just under the site", "with one Ge atom just under the site"], "about": "Plane-wave PAW DFT on slabs in the DFT code, with no zero-point terms. A learned potential proposed the structures, r²SCAN+rVV10 converged them, and any other method is a single point on those. This sort of step hasn't been checked against measurements. Where 17 of our saddles' energies from the gas were set against experiments, mostly for small molecules on silicon and metals, r²SCAN+rVV10 was off by 0.38 eV on average (70% of their mean size), and too low in 16. On the same structures the error was 0.30 eV (55%) in rev-vdW-DF2, 0.28 eV (51%) in RPBE. RPBE has no dispersion term, so can put a state that dispersion binds, as it does a large adsorbed molecule, far too high. The methods' agreement is therefore also counted without it. A value “on a cluster” is a hybrid's on the slab, corrected to the named method on a cluster that is cut from it, and so isn't independent of that hybrid's."}, {"for": ["with one P atom just under the site"], "about": "Plane-wave PAW DFT on slabs in the DFT code, with no zero-point terms. A learned potential proposed the structures, r²SCAN+rVV10 converged them, and any other method is a single point on those. This sort of step hasn't been checked against measurements. Where 17 of our saddles' energies from the gas were set against experiments, mostly for small molecules on silicon and metals, r²SCAN+rVV10 was off by 0.38 eV on average (70% of their mean size), and too low in 16. On the same structures the error was 0.30 eV (55%) in rev-vdW-DF2, 0.28 eV (51%) in RPBE. RPBE has no dispersion term, so can put a state that dispersion binds, as it does a large adsorbed molecule, far too high. The methods' agreement is therefore also counted without it."}], "members": [{"member": "none", "r²SCAN+rVV10": -0.19, "CCSD(T) on a cluster": -0.26, "HSE06-D3(BJ)": -0.3, "rev-vdW-DF2": -0.2, "RPBE": 0.18, "ωB97M-V": -0.27}, {"member": "with one C atom just under the site", "r²SCAN+rVV10": -0.2, "CCSD(T) on a cluster": -0.27, "HSE06-D3(BJ)": -0.3, "rev-vdW-DF2": -0.21, "RPBE": 0.18, "ωB97M-V": -0.28}, {"member": "with one Ge atom just under the site", "note": "Its own record lists a doubt.", "r²SCAN+rVV10": -0.19, "CCSD(T) on a cluster": -0.27, "HSE06-D3(BJ)": -0.3, "rev-vdW-DF2": -0.2, "RPBE": 0.18, "ωB97M-V": -0.27}, {"member": "with one P atom just under the site", "note": "The program warned of one of its states in HSE06-D3(BJ).", "r²SCAN+rVV10": -0.19, "HSE06-D3(BJ)": -0.3, "rev-vdW-DF2": -0.2, "RPBE": 0.18}], "agreement": {"margin": 0.03, "all methods but CCSD(T) on a cluster and RPBE": {"on_each_member's_sign": {"agree": 4, "disagree": 0}, "on_each_pair's_order": {"agree": 0, "disagree": 0, "too_close_to_tell": 6}}, "all methods": {"on_each_member's_sign": {"agree": 0, "disagree": 4}, "on_each_pair's_order": {"agree": 0, "disagree": 0, "too_close_to_tell": 6}}, "HSE06-D3(BJ) against r²SCAN+rVV10": {"on_each_member's_sign": {"agree": 4, "disagree": 0}, "on_each_pair's_order": {"agree": 0, "disagree": 0, "too_close_to_tell": 6}, "mean_difference": -0.107, "mean_absolute_difference_as_percent_of_the_mean_size": 55.8, "mean_absolute_difference_in_changes_between_members_as_percent_of_their_mean_size": null}, "rev-vdW-DF2 against r²SCAN+rVV10": {"on_each_member's_sign": {"agree": 4, "disagree": 0}, "on_each_pair's_order": {"agree": 0, "disagree": 0, "too_close_to_tell": 6}, "mean_difference": -0.01, "mean_absolute_difference_as_percent_of_the_mean_size": 5.2, "mean_absolute_difference_in_changes_between_members_as_percent_of_their_mean_size": null}, "ωB97M-V against r²SCAN+rVV10": {"on_each_member's_sign": {"agree": 3, "disagree": 0}, "on_each_pair's_order": {"agree": 0, "disagree": 0, "too_close_to_tell": 3}, "mean_difference": -0.08, "mean_absolute_difference_as_percent_of_the_mean_size": 41.4, "mean_absolute_difference_in_changes_between_members_as_percent_of_their_mean_size": null}, "RPBE against r²SCAN+rVV10": {"on_each_member's_sign": {"agree": 0, "disagree": 4}, "on_each_pair's_order": {"agree": 0, "disagree": 0, "too_close_to_tell": 6}, "mean_difference": 0.372, "mean_absolute_difference_as_percent_of_the_mean_size": 193.5, "mean_absolute_difference_in_changes_between_members_as_percent_of_their_mean_size": null}, "CCSD(T) on a cluster against r²SCAN+rVV10": {"on_each_member's_sign": {"agree": 3, "disagree": 0}, "on_each_pair's_order": {"agree": 0, "disagree": 0, "too_close_to_tell": 3}, "mean_difference": -0.0733, "mean_absolute_difference_as_percent_of_the_mean_size": 37.9, "mean_absolute_difference_in_changes_between_members_as_percent_of_their_mean_size": null}}}, {"quantity": "the reaction energy, in eV", "methods_and_checks": [{"for": ["none", "with one C atom just under the site", "with one Ge atom just under the site"], "about": "Plane-wave PAW DFT on slabs in the DFT code, with no zero-point terms. A learned potential proposed the structures, r²SCAN+rVV10 converged them, and any other method is a single point on those. This sort of step hasn't been checked against measurements. Where 17 of our saddles' energies from the gas were set against experiments, mostly for small molecules on silicon and metals, r²SCAN+rVV10 was off by 0.38 eV on average (70% of their mean size), and too low in 16. On the same structures the error was 0.30 eV (55%) in rev-vdW-DF2, 0.28 eV (51%) in RPBE. RPBE has no dispersion term, so can put a state that dispersion binds, as it does a large adsorbed molecule, far too high. The methods' agreement is therefore also counted without it. A value “on a cluster” is a hybrid's on the slab, corrected to the named method on a cluster that is cut from it, and so isn't independent of that hybrid's."}, {"for": ["with one P atom just under the site"], "about": "Plane-wave PAW DFT on slabs in the DFT code, with no zero-point terms. A learned potential proposed the structures, r²SCAN+rVV10 converged them, and any other method is a single point on those. This sort of step hasn't been checked against measurements. Where 17 of our saddles' energies from the gas were set against experiments, mostly for small molecules on silicon and metals, r²SCAN+rVV10 was off by 0.38 eV on average (70% of their mean size), and too low in 16. On the same structures the error was 0.30 eV (55%) in rev-vdW-DF2, 0.28 eV (51%) in RPBE. RPBE has no dispersion term, so can put a state that dispersion binds, as it does a large adsorbed molecule, far too high. The methods' agreement is therefore also counted without it."}], "members": [{"member": "none", "r²SCAN+rVV10": -0.17, "CCSD(T) on a cluster": -0.14, "HSE06-D3(BJ)": -0.28, "rev-vdW-DF2": -0.21, "RPBE": 0.02, "ωB97M-V": -0.09}, {"member": "with one C atom just under the site", "r²SCAN+rVV10": -0.11, "CCSD(T) on a cluster": -0.1, "HSE06-D3(BJ)": -0.23, "rev-vdW-DF2": -0.16, "RPBE": 0.15, "ωB97M-V": -0.06}, {"member": "with one Ge atom just under the site", "note": "Its own record lists a doubt.", "r²SCAN+rVV10": -0.17, "CCSD(T) on a cluster": -0.14, "HSE06-D3(BJ)": -0.28, "rev-vdW-DF2": -0.21, "RPBE": 0.01, "ωB97M-V": -0.09}, {"member": "with one P atom just under the site", "note": "The program warned of one of its states in HSE06-D3(BJ).", "r²SCAN+rVV10": -0.15, "HSE06-D3(BJ)": -0.26, "rev-vdW-DF2": -0.2, "RPBE": 0.07}], "agreement": {"margin": 0.03, "all methods but CCSD(T) on a cluster and RPBE": {"on_each_member's_sign": {"agree": 4, "disagree": 0}, "on_each_pair's_order": {"agree": 0, "disagree": 0, "too_close_to_tell": 6}}, "all methods": {"on_each_member's_sign": {"agree": 0, "disagree": 2, "too_close_to_tell": 2}, "on_each_pair's_order": {"agree": 0, "disagree": 0, "too_close_to_tell": 6}}, "HSE06-D3(BJ) against r²SCAN+rVV10": {"on_each_member's_sign": {"agree": 4, "disagree": 0}, "on_each_pair's_order": {"agree": 2, "disagree": 0, "too_close_to_tell": 4}, "mean_difference": -0.113, "mean_absolute_difference_as_percent_of_the_mean_size": 75.0, "mean_absolute_difference_in_changes_between_members_as_percent_of_their_mean_size": 15.0}, "rev-vdW-DF2 against r²SCAN+rVV10": {"on_each_member's_sign": {"agree": 4, "disagree": 0}, "on_each_pair's_order": {"agree": 3, "disagree": 0, "too_close_to_tell": 3}, "mean_difference": -0.045, "mean_absolute_difference_as_percent_of_the_mean_size": 30.0, "mean_absolute_difference_in_changes_between_members_as_percent_of_their_mean_size": 20.0}, "ωB97M-V against r²SCAN+rVV10": {"on_each_member's_sign": {"agree": 3, "disagree": 0}, "on_each_pair's_order": {"agree": 0, "disagree": 0, "too_close_to_tell": 3}, "mean_difference": 0.07, "mean_absolute_difference_as_percent_of_the_mean_size": 46.7, "mean_absolute_difference_in_changes_between_members_as_percent_of_their_mean_size": 50.0}, "RPBE against r²SCAN+rVV10": {"on_each_member's_sign": {"agree": 0, "disagree": 2, "too_close_to_tell": 2}, "on_each_pair's_order": {"agree": 3, "disagree": 0, "too_close_to_tell": 3}, "mean_difference": 0.213, "mean_absolute_difference_as_percent_of_the_mean_size": 141.7, "mean_absolute_difference_in_changes_between_members_as_percent_of_their_mean_size": 135.0}, "CCSD(T) on a cluster against r²SCAN+rVV10": {"on_each_member's_sign": {"agree": 3, "disagree": 0}, "on_each_pair's_order": {"agree": 2, "disagree": 0, "too_close_to_tell": 1}, "mean_difference": 0.0233, "mean_absolute_difference_as_percent_of_the_mean_size": 15.6, "mean_absolute_difference_in_changes_between_members_as_percent_of_their_mean_size": 33.3}}}]}